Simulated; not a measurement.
{"series": "RuH2* + H* → RuH* + H2*, on the clean faces of conductors", "what_changes": "the face", "about": "These values are gathered from the members' own records, and the series may have further members that aren't given here. A pair of members is compared in the methods that have both. The methods disagree on it if two put it in opposite orders, each by more than any stated margin, and it's otherwise too close to tell if one is within that margin. Signs are counted likewise. A percentage is null where the mean size is within the margin. Agreement between methods doesn't show that they're right.", "quantities": [{"quantity": "the reaction's energy, in eV", "methods_and_checks": ["Plane-wave PAW DFT. rev-vdW-DF2 made the structures and vibrations, from starts that learned potentials proposed, and r²SCAN+rVV10, optB88-vdW and RPBE are single points on those structures. optB88-vdW is close kin to rev-vdW-DF2, so their agreement shows little, and RPBE has no dispersion, so it binds large fragments too weakly. A star marks what is adsorbed. Each fragment is alone in its cell on a clean face, where a film that grows is crowded and rough. Energies are electronic, with no zero-point energy unless they say so. Against 9 binding energies of H, O and small molecules on Ru, Rh and Ir, derived from measurements, the mean absolute error was 0.33 eV (29% of the mean size) in rev-vdW-DF2, 0.49 (43%) in r²SCAN+rVV10, 0.33 (29%) in optB88-vdW and 0.29 (25%) in RPBE. In rev-vdW-DF2, all of them were too strong. RPBE's error is mostly that of NH₃ and two alkanes, which it binds too weakly or not at all. In rev-vdW-DF2, 7 differences between them of over 0.2 eV (0.61 on average) were 25% off, and 100% had the right sign. So rev-vdW-DF2 missed our pass mark (0.2 eV and 25%, with differences under 50% off and 85% right in sign). Trends between faces are barely tested. No measured case had a halogen, a precursor or a large ligand, or was on Mo or a compound. In all 26 whole reactions that were checked against tabulated enthalpies (of metal halides, carbonyls and RuO₄), all four methods put the way from the gaseous precursor to the film too far uphill, by a mean 1.6 to 1.9 eV a molecule (47% to 57% of the mean size). Their spread doesn't show this error, and how it's shared among the steps is unknown."], "members": [{"member": "CsCl-type RuSi(110)", "rev-vdW-DF2": 0.5, "r²SCAN+rVV10": 0.51, "optB88-vdW": 0.51, "RPBE": 0.43}, {"member": "Ru(0001)", "rev-vdW-DF2": 0.57, "r²SCAN+rVV10": 0.62, "optB88-vdW": 0.56, "RPBE": 0.51}, {"member": "RuAl(100)", "rev-vdW-DF2": 1.15, "r²SCAN+rVV10": 1.17, "optB88-vdW": 1.21, "RPBE": 1.12}, {"member": "RuAl(110)", "note": "RuH2* has a moment, but r²SCAN+rVV10 would make the whole slab a magnet. So that method ran without spin, and its energy includes rev-vdW-DF2's change with spin, of -0.00 eV.", "rev-vdW-DF2": 0.32, "r²SCAN+rVV10": 0.29, "optB88-vdW": 0.29, "RPBE": 0.21}], "agreement": {"margin": 0.05, "all methods but RPBE": {"on_each_member's_sign": {"agree": 4, "disagree": 0}, "on_each_pair's_order": {"agree": 5, "disagree": 0, "too_close_to_tell": 1}}, "all methods": {"on_each_member's_sign": {"agree": 4, "disagree": 0}, "on_each_pair's_order": {"agree": 5, "disagree": 0, "too_close_to_tell": 1}}, "r²SCAN+rVV10 against rev-vdW-DF2": {"on_each_member's_sign": {"agree": 4, "disagree": 0}, "on_each_pair's_order": {"agree": 6, "disagree": 0}, "mean_difference": 0.0125, "mean_absolute_difference_as_percent_of_the_mean_size": 4.3, "mean_absolute_difference_in_changes_between_members_as_percent_of_their_mean_size": 9.8}, "optB88-vdW against rev-vdW-DF2": {"on_each_member's_sign": {"agree": 4, "disagree": 0}, "on_each_pair's_order": {"agree": 5, "disagree": 0, "too_close_to_tell": 1}, "mean_difference": 0.0075, "mean_absolute_difference_as_percent_of_the_mean_size": 4.3, "mean_absolute_difference_in_changes_between_members_as_percent_of_their_mean_size": 11.3}, "RPBE against rev-vdW-DF2": {"on_each_member's_sign": {"agree": 4, "disagree": 0}, "on_each_pair's_order": {"agree": 6, "disagree": 0}, "mean_difference": -0.0675, "mean_absolute_difference_as_percent_of_the_mean_size": 10.6, "mean_absolute_difference_in_changes_between_members_as_percent_of_their_mean_size": 9.8}}}, {"quantity": "the barrier, as the rise from the reactants to the highest of them, the top and the products, in eV", "methods_and_checks": ["Plane-wave PAW DFT. rev-vdW-DF2 made the structures and vibrations, from starts that learned potentials proposed, and r²SCAN+rVV10, optB88-vdW and RPBE are single points on those structures. optB88-vdW is close kin to rev-vdW-DF2, so their agreement shows little, and RPBE has no dispersion, so it binds large fragments too weakly. A star marks what is adsorbed. Each fragment is alone in its cell on a clean face, where a film that grows is crowded and rough. Energies are electronic, with no zero-point energy unless they say so. Against 15 barriers of small molecules on Ru, Rh, Ir and NiAl, derived from measurements (three are those of functionals that match molecular beams, one of them RPBE), the mean absolute error was 0.41 eV (46% of the mean size) in rev-vdW-DF2, 0.50 (55%) in r²SCAN+rVV10, 0.35 (39%) in optB88-vdW and 0.16 (18%) in RPBE. On average rev-vdW-DF2 put the 7 from the gas 0.56 eV (77%) too low, the 5 splittings on the surface 0.29 eV (31%) too low and the 3 recombinations 0.28 eV (22%) too high. In rev-vdW-DF2, 29 differences between them of over 0.2 eV (0.87 on average) were 58% off, and 86% had the right sign. So rev-vdW-DF2 missed our pass mark (0.2 eV and 25%, with differences under 50% off and 85% right in sign). RPBE met it. Trends between faces are barely tested. No measured case had a halogen, a precursor or a large ligand, or was on Mo or a silicide. In all 26 whole reactions that were checked against tabulated enthalpies (of metal halides, carbonyls and RuO₄), all four methods put the way from the gaseous precursor to the film too far uphill, by a mean 1.6 to 1.9 eV a molecule (47% to 57% of the mean size). Their spread doesn't show this error, and how it's shared among the steps is unknown."], "members": [{"member": "CsCl-type RuSi(110)", "note": "On the lowest proposed path DFT couldn't converge this step's saddle, so the barrier is only an estimate, which may be too high or too low. ", "rev-vdW-DF2": 0.6, "r²SCAN+rVV10": 0.65, "optB88-vdW": 0.62, "RPBE": 0.6}, {"member": "Ru(0001)", "rev-vdW-DF2": 1.03, "r²SCAN+rVV10": 1.11, "optB88-vdW": 1.0, "RPBE": 0.96}, {"member": "RuAl(100)", "note": "In DFT a rough band between a minimum of the reactants and one of the products showed no saddle above both, so the top is the highest minimum on it. The top has an imaginary mode, of 123i cm⁻¹, so a lower structure may lie near. The minimum just before the top, with the reactants side by side, lies 0.13 eV below them apart, so the barrier from there is that much higher.", "rev-vdW-DF2": 1.2, "r²SCAN+rVV10": 1.21, "optB88-vdW": 1.27, "RPBE": 1.12}, {"member": "RuAl(110)", "note": "On the lowest proposed path DFT couldn't converge this step's saddle, so the barrier is only an estimate, which may be too high or too low. RuH2* has a moment, but r²SCAN+rVV10 would make the whole slab a magnet. So that method ran without spin, and its energy includes rev-vdW-DF2's change with spin, of -0.00 eV. ", "r²SCAN+rVV10": 1.68, "optB88-vdW": 1.38, "RPBE": 1.23}]}]}